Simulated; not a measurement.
{"material": "amorphous Be₀.₉Ti₀.₁O₁.₁ on Si", "family": "amorphous insulators on silicon, germanium and other cubic channels", "design": {"channel": "Si", "host": "Be", "guest": "Ti", "share": 0.1, "nitrogen": 0}, "what": "one periodic stack of amorphous Be₀.₉Ti₀.₁O₁.₁ and Si(001), with two interfaces", "formula": "Be68Ti7O98Si88", "method": "A stack is periodic, with two abrupt interfaces on Si(001), and has no native oxide, interlayer, hydrogen or fixed charge. The insulator has just enough extra anions to take the electrons of the faces' cut bonds. The insulator was melted and quenched between the faces by the learned potential PET-MAD, with every mass set to 25 u, under restraints that keep the channel whole, its back bonds free of anions, the anions apart and the film unpolarised. Then r²SCAN relaxed it for up to about eight steps at one k-point, with the channel's inner planes held, and lined up the two sides by the potentials at their atoms. The insulator's edges are medians over 6 cells of the glass alone, which PET-MAD quenched and r²SCAN relaxed. They are from PBE0 with 1/ε∞ of exact exchange, in one snapshot of PET-MAD's zero-point and 300 K vibrations. The channel's edges are HSE06's at r²SCAN's lattice, with the valence edge raised as spin–orbit coupling raises r²SCAN's. The code is our DFT code, but for the channel's lattice and spin–orbit shift and the glass's ε∞, which are VASP's.", "check_against_measurements": {"summary": "This method failed its check, against internal photoemission from one group on 12 channels and photoemission from seven groups on silicon. Between channels, a change in the insulator's conduction edge over the channel's valence edge was 0.68 eV off (root mean square), where 0.5 was allowed and predicting no change gives 0.70. A change of insulator was 0.69 eV off for electrons, against 0.64, and 0.87 for holes, against 0.92. Without silica, both were about twice as far off as predicting no change. Against internal photoemission, the conduction edges of insulators other than silica lay 0.5 eV too low on silicon, on average, and 0.5 eV too high on germanium. Barriers for holes were 0.7 eV too high on average, and Al₂O₃'s and HfO₂'s on silicon 0.9 to 2.3 eV too high. Nine of the alloy channels weren't compared, SiGe among them. The channel's gap, which the barrier for electrons subtracts, is unchecked, as are the density, the permittivity and the bonds.", "properties": {}}, "caveats": ["The potential feels no long-range field, and it sets where the ions near the interface end up, and so the interface's dipole. Melting eight pairs again in r²SCAN moved their mean barriers by up to 0.7 eV, and the standard errors leave that out.", "A stack has a gap if r²SCAN gives it over 0.3 eV at its one k-point. The others are averaged in, and the mean is unsound if they are the majority.", "By our own rule, a cell is partly crystallised if its cations' strongest Bragg peak is over half a perfect crystal's. Glassy ones have 0.15 to 0.4 of it, and some lie between.", "The hybrid's gaps of these glasses can miss those of real films by about 2 eV either way. Silica's is 9.9 eV against a measured 8.9 (Afanas'ev and Stesmans, 2000)."], "this_stack": {"electron_barrier_ev": 1.27, "hole_barrier_ev": 4.287, "r2scan_gap_at_one_k_point_ev": 0.144}, "mean_of_all_stacks": {"electron_barrier_ev": 1.553, "hole_barrier_ev": 4.008, "percent_with_a_gap": 60.0}, "partly_crystallised": false, "strongest_bragg_peak_of_the_cations": 0.178, "mean_atom_of_the_channel_faces": {"bonds_to_insulator_anions": 2.0, "bonds_to_insulator_cations": 0.062, "bonds_along_the_face": 0.0, "share_with_under_four_bonds": 0.0}, "largest_force_left_ev_angstrom": 0.053, "quench_ps": 15.0, "structure_from_learned_potential": {"lattice_angstrom": [[10.88, 0.0, 0.0], [0.0, 10.88, 0.0], [0.0, 0.0, 29.655]], "sites_fractional": [["Si", 0.9769, 0.9945, 0.466], ["Si", 0.2713, 0.2735, 0.4564], ["Si", 0.9874, 0.4769, 0.4643], ["Si", 0.2845, 0.7871, 0.4613], ["Si", 0.4836, 0.0009, 0.4605], ["Si", 0.7762, 0.2748, 0.4594], ["Si", 0.476, 0.4797, 0.4663], ["Si", 0.7783, 0.7747, 0.4647], ["Si", 0.127, 0.3817, 0.4131], ["Si", 0.3797, 0.1336, 0.411], ["Si", 0.1272, 0.8861, 0.4189], ["Si", 0.3794, 0.6289, 0.4174], ["Si", 0.625, 0.3817, 0.4168], ["Si", 0.8791, 0.1304, 0.4136], ["Si", 0.6308, 0.8819, 0.4183], ["Si", 0.8799, 0.6255, 0.4183], ["Si", 0.0053, 0.2521, 0.3673], ["Si", 0.2499, 0.0039, 0.3682], ["Si", 0.0039, 0.7534, 0.3708], ["Si", 0.2528, 0.5075, 0.3683], ["Si", 0.5077, 0.2559, 0.3671], ["Si", 0.7519, 0.003, 0.3685], ["Si", 0.5058, 0.7528, 0.3701], ["Si", 0.7507, 0.5058, 0.3696], ["Si", 0.125, 0.125, 0.321], ["Si", 0.375, 0.375, 0.321], ["Si", 0.125, 0.625, 0.321], ["Si", 0.375, 0.875, 0.321], ["Si", 0.625, 0.125, 0.321], ["Si", 0.875, 0.375, 0.321], ["Si", 0.625, 0.625, 0.321], ["Si", 0.875, 0.875, 0.321], ["Si", 0.0, 0.0, 0.2752], ["Si", 0.25, 0.25, 0.2752], ["Si", 0.0, 0.5, 0.2752], ["Si", 0.25, 0.75, 0.2752], ["Si", 0.5, 0.0, 0.2752], ["Si", 0.75, 0.25, 0.2752], ["Si", 0.5, 0.5, 0.2752], ["Si", 0.75, 0.75, 0.2752], ["Si", 0.125, 0.375, 0.2293], ["Si", 0.375, 0.125, 0.2293], ["Si", 0.125, 0.875, 0.2293], ["Si", 0.375, 0.625, 0.2293], ["Si", 0.625, 0.375, 0.2293], ["Si", 0.875, 0.125, 0.2293], ["Si", 0.625, 0.875, 0.2293], ["Si", 0.875, 0.625, 0.2293], ["Si", 0.0, 0.25, 0.1834], ["Si", 0.25, 0.0, 0.1834], ["Si", 0.0, 0.75, 0.1834], ["Si", 0.25, 0.5, 0.1834], ["Si", 0.5, 0.25, 0.1834], ["Si", 0.75, 0.0, 0.1834], ["Si", 0.5, 0.75, 0.1834], ["Si", 0.75, 0.5, 0.1834], ["Si", 0.125, 0.125, 0.1376], ["Si", 0.375, 0.375, 0.1376], ["Si", 0.125, 0.625, 0.1376], ["Si", 0.375, 0.875, 0.1376], ["Si", 0.625, 0.125, 0.1376], ["Si", 0.875, 0.375, 0.1376], ["Si", 0.625, 0.625, 0.1376], ["Si", 0.875, 0.875, 0.1376], ["Si", 0.9987, 0.998, 0.0918], ["Si", 0.2485, 0.2526, 0.0897], ["Si", 0.0008, 0.4965, 0.0932], ["Si", 0.2474, 0.7558, 0.0926], ["Si", 0.4926, 0.002, 0.0914], ["Si", 0.7508, 0.2506, 0.0928], ["Si", 0.5049, 0.4909, 0.0922], ["Si", 0.748, 0.7531, 0.0937], ["Si", 0.1167, 0.3754, 0.0434], ["Si", 0.3688, 0.1235, 0.0427], ["Si", 0.1217, 0.8772, 0.0444], ["Si", 0.3709, 0.6189, 0.0532], ["Si", 0.635, 0.3699, 0.0438], ["Si", 0.868, 0.1208, 0.0476], ["Si", 0.6129, 0.8669, 0.0485], ["Si", 0.876, 0.6257, 0.052], ["Si", 0.997, 0.2331, 0.0006], ["Si", 0.2135, 0.0242, 0.9968], ["Si", 0.0123, 0.7265, 0.0045], ["Si", 0.2276, 0.5301, 0.005], ["Si", 0.524, 0.2248, 0.0011], ["Si", 0.7232, 0.0069, 0.007], ["Si", 0.5108, 0.7125, 0.0061], ["Si", 0.7427, 0.5276, 0.0028], ["Be", 0.7496, 0.7908, 0.8559], ["Be", 0.3341, 0.7567, 0.6366], ["O", 0.7382, 0.7476, 0.5181], ["O", 0.4229, 0.4937, 0.6809], ["Be", 0.9361, 0.9375, 0.839], ["Ti", 0.3905, 0.5115, 0.9085], ["Be", 0.5162, 0.877, 0.8545], ["O", 0.8374, 0.1291, 0.6123], ["O", 0.4578, 0.0245, 0.6817], ["O", 0.6038, 0.1592, 0.5788], ["O", 0.5259, 0.4609, 0.7581], ["Be", 0.9564, 0.7071, 0.8484], ["Be", 0.7773, 0.8642, 0.548], ["Be", 0.3942, 0.3069, 0.833], ["Ti", 0.2401, 0.776, 0.7439], ["O", 0.1246, 0.1449, 0.8965], ["O", 0.9965, 0.0514, 0.5165], ["O", 0.3585, 0.2017, 0.5646], ["Be", 0.6173, 0.2943, 0.6067], ["O", 0.8231, 0.5076, 0.9549], ["O", 0.9361, 0.2737, 0.9501], ["O", 0.9259, 0.7577, 0.9606], ["O", 0.6674, 0.6696, 0.7594], ["O", 0.2208, 0.9838, 0.8487], ["Be", 0.3606, 0.3838, 0.6567], ["O", 0.6778, 0.9693, 0.6392], ["O", 0.2, 0.0539, 0.6763], ["O", 0.7539, 0.0817, 0.7203], ["Be", 0.7493, 0.0567, 0.8618], ["O", 0.5309, 0.9309, 0.9135], ["O", 0.7363, 0.9934, 0.5483], ["Be", 0.0361, 0.5712, 0.6475], ["Ti", 0.1971, 0.7577, 0.569], ["Be", 0.61, 0.3662, 0.7909], ["O", 0.9798, 0.6124, 0.8881], ["O", 0.2475, 0.9728, 0.9481], ["Be", 0.6353, 0.0175, 0.9323], ["Ti", 0.5514, 0.8872, 0.6696], ["Be", 0.9002, 0.5462, 0.7211], ["O", 0.7246, 0.3605, 0.895], ["Be", 0.3925, 0.5097, 0.7764], ["O", 0.0973, 0.3859, 0.9044], ["O", 0.1001, 0.3999, 0.7413], ["Be", 0.283, 0.2495, 0.7759], ["Be", 0.3377, 0.6913, 0.8376], ["O", 0.026, 0.8286, 0.8459], ["Be", 0.7898, 0.5549, 0.7999], ["O", 0.7, 0.2845, 0.7654], ["O", 0.1776, 0.5308, 0.6714], ["Be", 0.2139, 0.5229, 0.6167], ["O", 0.5233, 0.0672, 0.5085], ["Be", 0.3286, 0.0219, 0.8133], ["O", 0.3716, 0.3731, 0.4783], ["O", 0.3137, 0.3853, 0.7927], ["O", 0.6922, 0.5091, 0.6926], ["O", 0.8179, 0.7989, 0.5943], ["Ti", 0.9844, 0.1063, 0.5749], ["Be", 0.5511, 0.4782, 0.705], ["O", 0.38, 0.1273, 0.9051], ["O", 0.1201, 0.6282, 0.9891], ["Be", 0.4091, 0.2567, 0.917], ["Be", 0.759, 0.4905, 0.5931], ["Be", 0.797, 0.419, 0.6674], ["Be", 0.78, 0.8537, 0.6452], ["O", 0.7285, 0.2095, 0.5037], ["O", 0.3122, 0.4929, 0.962], ["O", 0.8572, 0.5614, 0.5692], ["O", 0.6379, 0.111, 0.8916], ["O", 0.5503, 0.5601, 0.8923], ["Be", 0.5292, 0.6751, 0.854], ["Be", 0.8189, 0.8318, 0.9357], ["O", 0.3562, 0.2485, 0.6743], ["Be", 0.4901, 0.0553, 0.8857], ["O", 0.954, 0.263, 0.7759], ["O", 0.2707, 0.5917, 0.8755], ["Be", 0.0889, 0.4187, 0.6875], ["O", 0.8788, 0.3762, 0.4754], ["O", 0.5264, 0.5316, 0.5133], ["Be", 0.3013, 0.5794, 0.696], ["Be", 0.873, 0.6397, 0.9248], ["Be", 0.1621, 0.8562, 0.8355], ["O", 0.774, 0.876, 0.7676], ["O", 0.1869, 0.1788, 0.7481], ["O", 0.8693, 0.4724, 0.7662], ["O", 0.039, 0.7152, 0.5652], ["O", 0.2531, 0.8691, 0.6137], ["Be", 0.4797, 0.1406, 0.5514], ["Be", 0.6378, 0.816, 0.7704], ["O", 0.8828, 0.8795, 0.4772], ["O", 0.2469, 0.7456, 0.5118], ["Be", 0.1719, 0.9716, 0.6351], ["O", 0.7449, 0.3724, 0.6192], ["O", 0.4345, 0.7412, 0.9615], ["Be", 0.8269, 0.3746, 0.9306], ["O", 0.3859, 0.8934, 0.4741], ["O", 0.3733, 0.3616, 0.883], ["O", 0.8076, 0.9291, 0.8614], ["O", 0.8442, 0.6832, 0.8178], ["Be", 0.6795, 0.2423, 0.8647], ["O", 0.421, 0.7714, 0.8724], ["O", 0.6434, 0.5957, 0.5899], ["O", 0.6177, 0.1047, 0.9846], ["O", 0.5439, 0.8707, 0.7347], ["Be", 0.4421, 0.8226, 0.9214], ["O", 0.315, 0.7312, 0.6901], ["Be", 0.7638, 0.6675, 0.5624], ["Be", 0.1956, 0.472, 0.7729], ["Be", 0.9968, 0.4126, 0.7801], ["Ti", 0.7617, 0.173, 0.6665], ["Be", 0.8183, 0.7416, 0.768], ["Be", 0.659, 0.1578, 0.749], ["O", 0.5467, 0.2751, 0.8303], ["O", 0.0473, 0.5204, 0.5102], ["O", 0.9464, 0.486, 0.6781], ["O", 0.2056, 0.1989, 0.4958], ["O", 0.8348, 0.2978, 0.6963], ["O", 0.6807, 0.7443, 0.6667], ["Be", 0.718, 0.65, 0.7061], ["Be", 0.2188, 0.1984, 0.6711], ["O", 0.2805, 0.6455, 0.6026], ["O", 0.2824, 0.394, 0.6102], ["O", 0.5312, 0.1095, 0.7593], ["O", 0.0006, 0.7101, 0.6494], ["Be", 0.7057, 0.0546, 0.5941], ["O", 0.4711, 0.0039, 0.835], ["Be", 0.4927, 0.1408, 0.8074], ["O", 0.6267, 0.6201, 0.9944], ["O", 0.7735, 0.7296, 0.9039], ["Be", 0.2237, 0.2038, 0.5452], ["O", 0.7567, 0.9504, 0.9562], ["O", 0.0861, 0.4844, 0.814], ["O", 0.5999, 0.2249, 0.6617], ["Be", 0.0018, 0.5536, 0.558], ["Be", 0.4707, 0.1653, 0.6718], ["O", 0.4516, 0.6128, 0.8129], ["Be", 0.6524, 0.4705, 0.873], ["Be", 0.9088, 0.1677, 0.8118], ["Be", 0.5803, 0.576, 0.7854], ["O", 0.3131, 0.9666, 0.7578], ["O", 0.0895, 0.8023, 0.7308], ["Be", 0.1268, 0.3423, 0.6109], ["O", 0.6737, 0.4938, 0.821], ["O", 0.5141, 0.3861, 0.588], ["Ti", 0.1128, 0.517, 0.8727], ["O", 0.1071, 0.2275, 0.5771], ["O", 0.9943, 0.0601, 0.8242], ["O", 0.0741, 0.489, 0.6012], ["Be", 0.2499, 0.0623, 0.906], ["O", 0.8743, 0.8908, 0.6841], ["O", 0.4815, 0.2991, 0.9574], ["Be", 0.0573, 0.2555, 0.9146], ["O", 0.2771, 0.5795, 0.7518], ["O", 0.1136, 0.2932, 0.6629], ["O", 0.1088, 0.1351, 0.9912], ["Be", 0.5484, 0.5063, 0.5622], ["O", 0.871, 0.6813, 0.7241], ["Be", 0.463, 0.9947, 0.7367], ["Be", 0.0726, 0.2577, 0.7437], ["Be", 0.9518, 0.7494, 0.6038], ["Be", 0.9636, 0.7772, 0.6944], ["Be", 0.1096, 0.0757, 0.8524], ["Be", 0.3849, 0.3328, 0.5814], ["Be", 0.8058, 0.9478, 0.724], ["Be", 0.8263, 0.3246, 0.749], ["O", 0.4818, 0.774, 0.6301], ["Be", 0.6643, 0.104, 0.526], ["O", 0.2418, 0.7636, 0.8099], ["O", 0.346, 0.1736, 0.8124], ["O", 0.0543, 0.9918, 0.606], ["O", 0.6171, 0.7885, 0.8338], ["Be", 0.2288, 0.0519, 0.7267], ["O", 0.7929, 0.1749, 0.84], ["Be", 0.5966, 0.6865, 0.6276]]}, "structure_after_r2scan": {"lattice_angstrom": [[10.88, 0.0, 0.0], [0.0, 10.88, 0.0], [0.0, 0.0, 29.655]], "sites_fractional": [["Si", 0.9773, 0.9916, 0.461], ["Si", 0.2707, 0.2694, 0.4515], ["Si", 0.9871, 0.4747, 0.4594], ["Si", 0.2838, 0.785, 0.4573], ["Si", 0.4844, 0.9972, 0.4557], ["Si", 0.7762, 0.2714, 0.4555], ["Si", 0.4754, 0.476, 0.4616], ["Si", 0.7775, 0.7721, 0.4599], ["Si", 0.1267, 0.3796, 0.4103], ["Si", 0.3808, 0.1311, 0.4079], ["Si", 0.1274, 0.8843, 0.4166], ["Si", 0.3785, 0.6269, 0.4154], ["Si", 0.6249, 0.3791, 0.4147], ["Si", 0.8796, 0.1287, 0.411], ["Si", 0.6303, 0.8789, 0.4156], ["Si", 0.8793, 0.6235, 0.4158], ["Si", 0.0047, 0.2514, 0.3655], ["Si", 0.2498, 0.0023, 0.3666], ["Si", 0.0031, 0.7527, 0.3692], ["Si", 0.2526, 0.5063, 0.3668], ["Si", 0.5077, 0.2557, 0.3654], ["Si", 0.7517, 0.0017, 0.367], ["Si", 0.5042, 0.7513, 0.3685], ["Si", 0.7503, 0.5039, 0.3681], ["Si", 0.125, 0.125, 0.321], ["Si", 0.375, 0.375, 0.321], ["Si", 0.125, 0.625, 0.321], ["Si", 0.375, 0.875, 0.321], ["Si", 0.625, 0.125, 0.321], ["Si", 0.875, 0.375, 0.321], ["Si", 0.625, 0.625, 0.321], ["Si", 0.875, 0.875, 0.321], ["Si", 0.0, 0.0, 0.2752], ["Si", 0.25, 0.25, 0.2752], ["Si", 0.0, 0.5, 0.2752], ["Si", 0.25, 0.75, 0.2752], ["Si", 0.5, 0.0, 0.2752], ["Si", 0.75, 0.25, 0.2752], ["Si", 0.5, 0.5, 0.2752], ["Si", 0.75, 0.75, 0.2752], ["Si", 0.125, 0.375, 0.2293], ["Si", 0.375, 0.125, 0.2293], ["Si", 0.125, 0.875, 0.2293], ["Si", 0.375, 0.625, 0.2293], ["Si", 0.625, 0.375, 0.2293], ["Si", 0.875, 0.125, 0.2293], ["Si", 0.625, 0.875, 0.2293], ["Si", 0.875, 0.625, 0.2293], ["Si", 0.0, 0.25, 0.1834], ["Si", 0.25, 0.0, 0.1834], ["Si", 0.0, 0.75, 0.1834], ["Si", 0.25, 0.5, 0.1834], ["Si", 0.5, 0.25, 0.1834], ["Si", 0.75, 0.0, 0.1834], ["Si", 0.5, 0.75, 0.1834], ["Si", 0.75, 0.5, 0.1834], ["Si", 0.125, 0.125, 0.1376], ["Si", 0.375, 0.375, 0.1376], ["Si", 0.125, 0.625, 0.1376], ["Si", 0.375, 0.875, 0.1376], ["Si", 0.625, 0.125, 0.1376], ["Si", 0.875, 0.375, 0.1376], ["Si", 0.625, 0.625, 0.1376], ["Si", 0.875, 0.875, 0.1376], ["Si", 0.9986, 0.9977, 0.0911], ["Si", 0.249, 0.2512, 0.0892], ["Si", 0.0012, 0.4956, 0.0928], ["Si", 0.2486, 0.7543, 0.0916], ["Si", 0.4933, 0.0009, 0.0906], ["Si", 0.7509, 0.2502, 0.0918], ["Si", 0.5045, 0.4912, 0.0912], ["Si", 0.7481, 0.7521, 0.0929], ["Si", 0.1163, 0.3735, 0.0424], ["Si", 0.3684, 0.1219, 0.0412], ["Si", 0.1205, 0.8756, 0.043], ["Si", 0.3715, 0.6177, 0.0505], ["Si", 0.6337, 0.3681, 0.0415], ["Si", 0.8673, 0.1193, 0.0456], ["Si", 0.6121, 0.8645, 0.0465], ["Si", 0.8749, 0.6227, 0.0508], ["Si", 0.9981, 0.2307, 0.9985], ["Si", 0.2125, 0.0228, 0.9953], ["Si", 0.0127, 0.7213, 0.0034], ["Si", 0.226, 0.5269, 0.0029], ["Si", 0.5226, 0.2221, 0.9982], ["Si", 0.7217, 0.0051, 0.0045], ["Si", 0.5122, 0.7094, 0.0024], ["Si", 0.7423, 0.5263, 0.0003], ["Be", 0.7388, 0.7972, 0.857], ["Be", 0.3363, 0.7455, 0.6325], ["O", 0.7408, 0.7421, 0.5137], ["O", 0.4241, 0.4828, 0.6762], ["Be", 0.931, 0.93, 0.8341], ["Ti", 0.3897, 0.5028, 0.9064], ["Be", 0.5132, 0.8686, 0.8505], ["O", 0.8387, 0.1173, 0.6087], ["O", 0.4601, 0.0135, 0.677], ["O", 0.6058, 0.1506, 0.5741], ["O", 0.5258, 0.4512, 0.7537], ["Be", 0.9501, 0.6972, 0.845], ["Be", 0.7764, 0.8564, 0.5448], ["Be", 0.3943, 0.2976, 0.8295], ["Ti", 0.2422, 0.7649, 0.7396], ["O", 0.1244, 0.1353, 0.8919], ["O", 0.9969, 0.0467, 0.5122], ["O", 0.3601, 0.195, 0.5583], ["Be", 0.62, 0.2858, 0.6022], ["O", 0.8221, 0.5043, 0.9517], ["O", 0.9365, 0.2696, 0.9472], ["O", 0.9263, 0.75, 0.9586], ["O", 0.6658, 0.6586, 0.7542], ["O", 0.2152, 0.9712, 0.8402], ["Be", 0.3607, 0.3737, 0.6523], ["O", 0.6776, 0.9573, 0.6342], ["O", 0.1999, 0.0447, 0.6716], ["O", 0.755, 0.0686, 0.7164], ["Be", 0.7464, 0.055, 0.8585], ["O", 0.5303, 0.9231, 0.9088], ["O", 0.7379, 0.986, 0.5437], ["Be", 0.0374, 0.5603, 0.6425], ["Ti", 0.1979, 0.7509, 0.5655], ["Be", 0.6104, 0.3554, 0.7867], ["O", 0.9787, 0.6037, 0.8847], ["O", 0.2473, 0.9705, 0.9463], ["Be", 0.6321, 0.0133, 0.93], ["Ti", 0.5523, 0.8754, 0.6657], ["Be", 0.9019, 0.5344, 0.716], ["O", 0.7236, 0.3556, 0.892], ["Be", 0.3928, 0.5001, 0.7726], ["O", 0.0958, 0.3729, 0.8977], ["O", 0.1007, 0.3884, 0.7369], ["Be", 0.2819, 0.2395, 0.7721], ["Be", 0.3344, 0.681, 0.834], ["O", 0.0189, 0.8195, 0.8399], ["Be", 0.7942, 0.5382, 0.7961], ["O", 0.699, 0.2745, 0.7596], ["O", 0.1796, 0.5199, 0.6667], ["Be", 0.2167, 0.5143, 0.6122], ["O", 0.5267, 0.0635, 0.5033], ["Be", 0.3264, 0.0118, 0.8093], ["O", 0.3705, 0.3699, 0.4726], ["O", 0.313, 0.3752, 0.7883], ["O", 0.6924, 0.4985, 0.687], ["O", 0.8197, 0.7903, 0.5901], ["Ti", 0.9869, 0.0969, 0.5708], ["Be", 0.5522, 0.4674, 0.7008], ["O", 0.3784, 0.1216, 0.8999], ["O", 0.1202, 0.6254, 0.9854], ["Be", 0.4073, 0.2506, 0.9134], ["Be", 0.7615, 0.4823, 0.5882], ["Be", 0.7967, 0.4072, 0.6626], ["Be", 0.7805, 0.8434, 0.6411], ["O", 0.7314, 0.2049, 0.5001], ["O", 0.303, 0.4855, 0.9577], ["O", 0.8592, 0.5527, 0.5636], ["O", 0.6345, 0.1057, 0.8879], ["O", 0.5483, 0.553, 0.8868], ["Be", 0.5264, 0.6661, 0.8501], ["Be", 0.8169, 0.823, 0.9372], ["O", 0.3582, 0.2375, 0.6686], ["Be", 0.4886, 0.0475, 0.8817], ["O", 0.954, 0.2531, 0.7725], ["O", 0.2716, 0.5801, 0.8709], ["Be", 0.0908, 0.4074, 0.6831], ["O", 0.8777, 0.3748, 0.4698], ["O", 0.5266, 0.526, 0.5089], ["Be", 0.3027, 0.568, 0.6921], ["Be", 0.8757, 0.6345, 0.9228], ["Be", 0.156, 0.8444, 0.8296], ["O", 0.7773, 0.8611, 0.7625], ["O", 0.1879, 0.1685, 0.7431], ["O", 0.8692, 0.4589, 0.7603], ["O", 0.0398, 0.7091, 0.5598], ["O", 0.2572, 0.8593, 0.6106], ["Be", 0.4823, 0.1343, 0.5465], ["Be", 0.6405, 0.8036, 0.7657], ["O", 0.882, 0.8772, 0.4703], ["O", 0.2467, 0.7435, 0.5081], ["Be", 0.1741, 0.9608, 0.6307], ["O", 0.7475, 0.3636, 0.6137], ["O", 0.4353, 0.7314, 0.9567], ["Be", 0.8255, 0.3701, 0.9288], ["O", 0.3845, 0.8921, 0.469], ["O", 0.3739, 0.354, 0.8787], ["O", 0.8004, 0.9278, 0.8547], ["O", 0.8516, 0.6622, 0.8109], ["Be", 0.6779, 0.2378, 0.8625], ["O", 0.4178, 0.7642, 0.8679], ["O", 0.646, 0.5876, 0.5849], ["O", 0.6155, 0.101, 0.9801], ["O", 0.5455, 0.8597, 0.7304], ["Be", 0.4409, 0.8147, 0.9174], ["O", 0.3183, 0.7194, 0.686], ["Be", 0.7657, 0.659, 0.5574], ["Be", 0.1952, 0.4621, 0.7695], ["Be", 0.997, 0.4036, 0.7761], ["Ti", 0.7632, 0.1598, 0.663], ["Be", 0.8225, 0.7268, 0.764], ["Be", 0.6606, 0.1452, 0.7457], ["O", 0.5456, 0.2662, 0.8252], ["O", 0.0508, 0.5147, 0.5052], ["O", 0.9482, 0.4748, 0.6728], ["O", 0.204, 0.1932, 0.4905], ["O", 0.8368, 0.2862, 0.6914], ["O", 0.6833, 0.7338, 0.6622], ["Be", 0.7191, 0.6387, 0.7019], ["Be", 0.2198, 0.189, 0.6669], ["O", 0.2829, 0.6362, 0.5977], ["O", 0.285, 0.3854, 0.6051], ["O", 0.5319, 0.0982, 0.7548], ["O", 0.0028, 0.6993, 0.6441], ["Be", 0.7064, 0.0451, 0.5898], ["O", 0.4701, 0.995, 0.8306], ["Be", 0.4921, 0.1312, 0.803], ["O", 0.6303, 0.6214, 0.988], ["O", 0.7782, 0.729, 0.9005], ["Be", 0.2246, 0.1959, 0.5399], ["O", 0.7545, 0.9452, 0.9533], ["O", 0.0855, 0.4768, 0.8095], ["O", 0.6024, 0.2137, 0.6567], ["Be", 0.0045, 0.5458, 0.5528], ["Be", 0.473, 0.155, 0.6681], ["O", 0.4514, 0.6055, 0.8077], ["Be", 0.6524, 0.4645, 0.8694], ["Be", 0.9078, 0.1618, 0.8096], ["Be", 0.5814, 0.566, 0.7813], ["O", 0.3148, 0.9547, 0.7521], ["O", 0.0931, 0.7917, 0.7242], ["Be", 0.1292, 0.3332, 0.6059], ["O", 0.6747, 0.482, 0.8166], ["O", 0.5172, 0.3768, 0.5824], ["Ti", 0.1115, 0.5083, 0.8689], ["O", 0.1085, 0.2191, 0.5719], ["O", 0.9911, 0.0527, 0.8206], ["O", 0.077, 0.481, 0.5959], ["Be", 0.2482, 0.0634, 0.9067], ["O", 0.8763, 0.8811, 0.6792], ["O", 0.4798, 0.2935, 0.9534], ["Be", 0.0562, 0.2444, 0.9122], ["O", 0.2772, 0.5677, 0.7471], ["O", 0.1164, 0.284, 0.6573], ["O", 0.1102, 0.1357, 0.9849], ["Be", 0.5495, 0.4992, 0.5577], ["O", 0.8722, 0.6694, 0.7185], ["Be", 0.4638, 0.9827, 0.7327], ["Be", 0.0727, 0.2467, 0.7415], ["Be", 0.9539, 0.7417, 0.599], ["Be", 0.9646, 0.7661, 0.6892], ["Be", 0.1085, 0.0634, 0.8484], ["Be", 0.3874, 0.3244, 0.5765], ["Be", 0.81, 0.9356, 0.7202], ["Be", 0.8267, 0.3136, 0.7444], ["O", 0.4843, 0.7624, 0.6254], ["Be", 0.6669, 0.0985, 0.5218], ["O", 0.2375, 0.7498, 0.8052], ["O", 0.3457, 0.1633, 0.8075], ["O", 0.059, 0.9788, 0.5998], ["O", 0.6156, 0.7788, 0.8304], ["Be", 0.2287, 0.0401, 0.7221], ["O", 0.7903, 0.1726, 0.8364], ["Be", 0.5996, 0.6754, 0.6236]]}, "definitions": "The barrier for holes is the channel's valence edge less the insulator's, and that for electrons is the insulator's conduction edge less the channel's. By our own rule, the glass's valence edge passes over one filled level for every 20 anions, which in oxides usually puts it 0.2 to 0.7 eV under the highest, and with nitrogen can put it further. Its conduction edge passes over up to as many empty levels that are spread over fewer than ten atoms.", "run_times": ["r²SCAN and HSE06 on the channel's crystal in our DFT code (8 atoms): 26 s on 16 vCPUs (Intel Xeon).", "melt, quench and vibrations of the glass with PET-MAD, 6 runs (143 atoms): 4,485 to 5,767 s each on 4 vCPUs (AMD EPYC).", "r²SCAN relaxation of the glass in our DFT code, 6 runs (143 atoms): 129 to 551 s each on 16 vCPUs (AMD EPYC, Intel Xeon).", "levels of the glass in our DFT code, once with HSE06 and twice with dielectric-dependent PBE0, 6 runs (143 atoms): 207 to 788 s each on 16 vCPUs (AMD EPYC, Intel Xeon).", "melt and quench of the insulator on the channel with PET-MAD, 10 runs (261 atoms): 713 to 2,781 s each on 16 vCPUs (AMD EPYC, Intel Xeon).", "r²SCAN relaxation of the stack in our DFT code, 10 runs (261 atoms): 76 to 174 s each on 16 vCPUs (AMD EPYC, Intel Xeon)."]}